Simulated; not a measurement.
{"formula": "SrPdCuSb2", "space_group": "I-4m2", "property": "Bader charges", "method": {"name": "r²SCAN, with Bader's analysis of the density", "program": "our DFT code", "known_error": "In our tests on over 100 crystals, our DFT code's and VASP's mean charges of an element differed by 0.01 e in the median, and by about 0.3 e at most, in perchlorates, where our DFT code's match a calculation with all the electrons."}, "notes": ["A Bader charge is not an oxidation state: in a salt it's usually smaller, and in an alloy it also counts how the atoms share the space.", "Our own script averages the atoms' charges, and gives any maximum of the density on a bond between two like atoms of a non-metal or metalloid to those atoms.", "Electrons between the atoms, as in an electride, count as an atom's unless the density has a maximum there.", "The values leave out spin–orbit coupling."], "values": {"mean_charges_e": {"Sr": 1.43, "Pd": -0.61, "Cu": -0.01, "Sb": -0.41}, "mean_basin_volumes_Å3": {"Sr": 19.9, "Pd": 22.3, "Cu": 16.4, "Sb": 28.9}}, "structure": {"cell": {"a": 4.558, "c": 11.207}, "sites": [["Sr", "2a", 0, 0, 0], ["Pd", "2c", 0, 0.5, 0.25], ["Cu", "2d", 0, 0.5, 0.75], ["Sb", "4e", 0, 0, 0.3707]], "relaxed_in": "r²SCAN", "starting_structure": "a calculated one from the Alexandria database"}, "ground_state": {"method": "r²SCAN", "program": "our DFT code", "energy_above_hull_meV_per_atom": 37, "magnetic_order": "none"}, "run_times": {"this_property": ["Our DFT code, r²SCAN single point with Bader charges (5 atoms, 864 k-points): 40 s on 4 vCPUs (Intel Xeon)."]}}